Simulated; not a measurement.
{"formula": "Er2Fe3Si5", "space_group": "P4/mnc", "property": "magnetic ground state among collinear orders", "method": {"name": "r²SCAN", "program": "our DFT code", "known_error": "On metals of V to Ni other than oxides and halides in our tests, it told rightly whether a magnet has a net moment or is an antiferromagnet in 82 of 96, made strong magnets' net moments 14% too large on average, and gave moments to 13 of 22 that have no magnetic order. Its competing phases and elements may have used any of our builds. Put on one zero, their energies agreed within 0.13 meV per atom in nine of ten, but about one magnetic run in fifty ended in another state."}, "notes": ["The moments are spins alone, and a site's is that within a sphere whose radius is about 0.4 of its atom's shortest bond.", "A label such as Fe1 counts that element's sites, in the structure's order.", "Er is calculated as trivalent, with its 4f electrons held in the core, so their moment and levels are left out. Its PAW file is pslibrary's, regenerated with an added f projector that was set by agreement with VASP.", "Plain r²SCAN's moments in the antiferromagnetic metals that we tested were about right where the measured ones are large, but 1 to 2 μB too high where those are about 2 μB or less. Plain r²SCAN also gives moments, small or large, to many metals that have no magnetic order."], "caution": "Some of these results are doubtful; see the notes after them.", "values": {"magnetic_order_without_4f_moments": "antiferromagnetic", "kind_of_order_is_decided_in_this_method": false, "net_moment_without_4f_moments_μB_per_formula_unit": 0.0, "site_moments_without_4f_moments_μB": {"Fe1": [0.18, -0.18], "Fe2": [0.8, -0.8]}, "list_of_orders": [{"order": "the ground state's order (spins opposed in none of the Fe1–Fe1 pairs at 2.72 Å, all of the Fe2–Fe2 pairs at 2.77 Å, none of the Fe1–Fe2 pairs at 4.09 Å and none of the Fe2–Fe2 pairs at 4.31 Å)", "energy_meV_per_magnetic_atom": -8.0}, {"order": "spins opposed in all of the Fe1–Fe1 pairs at 2.72 Å, half of the Fe2–Fe2 pairs at 2.77 Å, half of the Fe1–Fe2 pairs at 4.09 Å and none of the Fe2–Fe2 pairs at 4.31 Å", "energy_meV_per_magnetic_atom": -6.9}, {"order": "spins opposed in half of the Fe2–Fe2 pairs at 2.77 Å and none at 4.31 Å (0.7 μB on only 2/3 of the Fe)", "energy_meV_per_magnetic_atom": -6.9}, {"order": "parallel spins (0.2 to 0.6 μB on Fe)", "energy_meV_per_magnetic_atom": 0}]}, "structure": {"cell": {"a": 10.271, "c": 5.428}, "sites": [["Er", "8h", 0.0689, 0.2373, 0], ["Fe", "4d", 0, 0.5, 0.25], ["Fe", "8h", 0.3547, 0.6237, 0], ["Si", "4e", 0, 0, 0.2681], ["Si", "8g", 0.1776, 0.6776, 0.25], ["Si", "8h", 0.1791, 0.4788, 0]], "relaxed_in": "r²SCAN", "starting_structure": "a calculated one from the Materials Project"}, "ground_state": {"method": "r²SCAN", "program": "our DFT code", "energy_above_hull_meV_per_atom": 0}, "notes_on_the_results": {"notes": ["By their coarse meshes of k-points, the list's energies can be several meV off.", "The magnetic order is undecided, since the lowest states are too close to rank with confidence. One of them has a net moment of 0.4 μB per formula unit, and the values are for another. Spins are opposed in all of the Fe2–Fe2 pairs at 2.77 Å and in none at 3.92 Å. The spins form alternating (111) layers, 1.1 Å apart.", "This is the lowest state found from 51 collinear starts. The list's distances and energies, per magnetic atom, are from rougher runs with fewer k-points, on the structure relaxed from parallel spins. With the two compared states relaxed and with the full k-points, this state lies 8.6 meV per magnetic atom below parallel spins. The list leaves out further states, from −6.8 up. The atoms that count as magnetic here are 2/3 of the Fe."]}}